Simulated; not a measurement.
{"formula": "KSbBr2F4", "space_group": "P4_2/m", "property": "Bader charges", "method": {"name": "r²SCAN, with Bader's analysis of the density", "program": "our DFT code", "known_error": "In our tests on over 100 crystals, our DFT code's and VASP's mean charges of an element differed by 0.01 e in the median, and by about 0.3 e at most, in perchlorates, where our DFT code's match a calculation with all the electrons."}, "notes": ["A Bader charge is not an oxidation state: in a salt it's usually smaller, and in an alloy it also counts how the atoms share the space.", "Our own script averages the atoms' charges, and gives any maximum of the density on a bond between two like atoms of a non-metal or metalloid to those atoms.", "The values leave out spin–orbit coupling.", "The remaining notes are on the crystal's structure and ground state.", "The gap of a halide in r²SCAN is typically 25 to 35% too narrow, by our tests."], "structure": {"cell": {"a": 6.196, "c": 10.94}, "sites": [["K", "2e", 0, 0, 0.25], ["Sb", "2c", 0, 0.5, 0], ["Br", "4j", 0.2979, 0.2282, 0], ["F", "8k", 0.1441, 0.664, 0.1247]], "relaxed_in": "r²SCAN", "starting_structure": "a calculated one, made by putting other elements into a structure from the Materials Project or the Crystallography Open Database and relaxing it with the learned potential PET-OMat"}, "values": {"mean_charges_e": {"K": 0.91, "Sb": 2.92, "Br": -0.45, "F": -0.73}, "mean_basin_volumes_Å3": {"K": 21.2, "Sb": 10.1, "Br": 40.7, "F": 17.4}}, "ground_state": {"method": "r²SCAN", "program": "our DFT code", "energy_above_hull_meV_per_atom": 26, "magnetic_order": "none"}, "notes_on_the_results": {"notes": ["The basins leave out 13% of the cell, where the density is under 0.001 electrons per bohr³."]}, "run_times": {"this_property": ["Our DFT code, r²SCAN single point with Bader charges (16 atoms, 100 k-points): 20 s on 4 vCPUs (Intel Xeon)."]}}